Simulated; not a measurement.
{"series": "Capture at the (-1/-2) level of Hf on a cation's site, in several hosts", "what_changes": "the host", "about": "These values are gathered from the members' own records, and the series may have further members that aren't given here. A pair of members is compared in the methods that have both. The methods disagree on it if two put it in opposite orders, each by more than any stated margin, and it's otherwise too close to tell if one is within that margin. Signs are counted likewise. A percentage is null where the mean size is within the margin. Agreement between methods doesn't show that they're right.", "quantities": [{"quantity": "the level above the valence band, in eV", "methods_and_checks": ["DFT, in supercells of 120 to 224 sites, with the screened hybrid HSE06, r²SCAN with 1/ε∞ of exact exchange (DD-r²SCAN), the middle-range hybrid HISS and plain r²SCAN. Each has its own band edges and its own curves, along the line between the two charges' minima. A small v is a vacancy. HSE06's levels passed their lab check, missing 55 measured ones, mostly in Si, Ge and GaN, by 0.13 eV on average (10% of the gap), while HISS's and r²SCAN's failed it. HSE06's differences within a host missed by 0.14 eV, nearly their own mean size, its only three in oxides were about 0.4 eV too shallow, and no gate oxide or silicon nitride was checked."], "members": [{"member": "Hf_Si in β-Si₃N₄", "HSE06": 5.04, "DD-r²SCAN": 5.72, "HISS": 5.7, "r²SCAN": 4.44}, {"member": "Hf_Al in α-Al₂O₃", "note": "It's outside the gap in r²SCAN.", "HSE06": 7.96, "DD-r²SCAN": 9.1, "HISS": 8.74, "r²SCAN": 7.17}], "agreement": {"margin": 0.03, "all methods": {"on_each_member's_sign": {"agree": 2, "disagree": 0}, "on_each_pair's_order": {"agree": 1, "disagree": 0}}, "DD-r²SCAN against HSE06": {"on_each_member's_sign": {"agree": 2, "disagree": 0}, "on_each_pair's_order": {"agree": 1, "disagree": 0}, "mean_difference": 0.91, "mean_absolute_difference_as_percent_of_the_mean_size": 14.0, "mean_absolute_difference_in_changes_between_members_as_percent_of_their_mean_size": 15.8}, "HISS against HSE06": {"on_each_member's_sign": {"agree": 2, "disagree": 0}, "on_each_pair's_order": {"agree": 1, "disagree": 0}, "mean_difference": 0.72, "mean_absolute_difference_as_percent_of_the_mean_size": 11.1, "mean_absolute_difference_in_changes_between_members_as_percent_of_their_mean_size": 4.1}, "r²SCAN against HSE06": {"on_each_member's_sign": {"agree": 2, "disagree": 0}, "on_each_pair's_order": {"agree": 1, "disagree": 0}, "mean_difference": -0.695, "mean_absolute_difference_as_percent_of_the_mean_size": 10.7, "mean_absolute_difference_in_changes_between_members_as_percent_of_their_mean_size": 6.5}}}, {"quantity": "the mean of the two charges' relaxation energies, in eV", "methods_and_checks": ["DFT, in supercells of 120 to 224 sites, with the screened hybrid HSE06, r²SCAN with 1/ε∞ of exact exchange (DD-r²SCAN), the middle-range hybrid HISS and plain r²SCAN. Each has its own band edges and its own curves, along the line between the two charges' minima. A small v is a vacancy. These missed their lab check: 20 in HSE06, mostly in GaN, were too large by 0.17 eV on average (53% of their mean), as an offset and not a factor, though changes within a host were good to 28%."], "members": [{"member": "Hf_Si in β-Si₃N₄", "HSE06": 1.41, "DD-r²SCAN": 1.48, "HISS": 1.53, "r²SCAN": 1.34}, {"member": "Hf_Al in α-Al₂O₃", "note": "r²SCAN's rests on an extended curve.", "HSE06": 1.28, "DD-r²SCAN": 1.36, "HISS": 1.32, "r²SCAN": 1.33}], "agreement": {"margin": 0.03, "all methods": {"on_each_member's_sign": {"agree": 2, "disagree": 0}, "on_each_pair's_order": {"agree": 0, "disagree": 0, "too_close_to_tell": 1}}, "DD-r²SCAN against HSE06": {"on_each_member's_sign": {"agree": 2, "disagree": 0}, "on_each_pair's_order": {"agree": 1, "disagree": 0}, "mean_difference": 0.075, "mean_absolute_difference_as_percent_of_the_mean_size": 5.6, "mean_absolute_difference_in_changes_between_members_as_percent_of_their_mean_size": 7.7}, "HISS against HSE06": {"on_each_member's_sign": {"agree": 2, "disagree": 0}, "on_each_pair's_order": {"agree": 1, "disagree": 0}, "mean_difference": 0.08, "mean_absolute_difference_as_percent_of_the_mean_size": 5.9, "mean_absolute_difference_in_changes_between_members_as_percent_of_their_mean_size": 61.5}, "r²SCAN against HSE06": {"on_each_member's_sign": {"agree": 2, "disagree": 0}, "on_each_pair's_order": {"agree": 0, "disagree": 0, "too_close_to_tell": 1}, "mean_difference": -0.01, "mean_absolute_difference_as_percent_of_the_mean_size": 4.5, "mean_absolute_difference_in_changes_between_members_as_percent_of_their_mean_size": 92.3}}}, {"quantity": "the classical barrier to capturing an electron, in eV, where the level is in the gap and the curves give one under 2.5", "methods_and_checks": ["DFT, in supercells of 120 to 224 sites, with the screened hybrid HSE06, r²SCAN with 1/ε∞ of exact exchange (DD-r²SCAN), the middle-range hybrid HISS and plain r²SCAN. Each has its own band edges and its own curves, along the line between the two charges' minima. A small v is a vacancy. These missed their lab check: half of 16 in HSE06 were 0.12 to 2.3 eV where the measured activation energy is under 0.09, so a high one doesn't show that the real capture is slow."], "members": [{"member": "Hf_Si in β-Si₃N₄", "HSE06": 0.07, "DD-r²SCAN": 0.0, "HISS": 0.05}, {"member": "Hf_Al in α-Al₂O₃", "DD-r²SCAN": 0.01, "HISS": 0.06}]}]}